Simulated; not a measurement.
{"kind": "the pinning of a ferroelectric domain wall by a point defect", "material": "AlN", "phase": "wurtzite (P6₃mc), whose non-polar parent has flat hexagonal layers. That phase is assumed, and needn't be the stable one, nor switch in practice", "condition": "on its own relaxed lattice", "wall": "180° wall on (10-10), the zigzag inversion boundary IDB*", "defect": "H in place of N, with a charge of +2", "site": "at (0.667, 0.333, 0) of the non-polar parent's cell", "method": "Plane-wave PAW DFT at 0 K, with no applied field and no zero-point energy, in our DFT code, whose builds are named with the runs below. The main method is r²SCAN+rVV10, on whose forces the structures were relaxed. The periodic cell has 216 sites and two walls, and is 24 Å long. Its vectors are held at the clean cell's, midway through a step. The defect repeats every 9.3 Å along the wall, one to 93 Å², and every energy is for that area. A uniform background balances its charge, with no correction. Its images make a charged sheet, whose field can attract a wall that is more polarisable than a domain. One wall was put at 4 places, 2.7 Å apart. At each, the defect began on its own site, wherever the switching had carried that, and its diffusion wasn't searched. Deep in a domain the defect lies 7.2 Å or more from either wall. Each time DFT relaxed it, the learned potential PET-MAD then relaxed 11 shaken copies, and DFT tried the lowest other forms that it found, and those from the wall's other places, if any. A wall's stated distance leaves out any slide or lean of under a fifth of a step. At its lowest place, the host's moves and any empty site count from a clean cell whose wall lies only about there, which can shift them by 0.1 Å or more. A climbing elastic band joins each place to the next. It began on the clean wall's path, and on another too where PET-MAD found a lower one from other orders of the moving rows. The wall was held flat, so that all the rows of atoms in one plane reverse together, and PET-MAD proposed the band's steps. A wall that moves row by row meets lower barriers. The values in r²SCAN, PBEsol, LDA and HSE06 are single points on the main method's structures, stretched to each one's own lattice, which tend to agree better than separate relaxations would. Our DFT code's energies are on a shifted 2×2×1 k-mesh, at a cutoff of 540 eV (510 in HSE06). Its search for lower electronic states was on for each of those points, which were closed shells, without spin.", "numerical_checks": "For 55 cases in AlN, GaN and ZnO, a cell of 1.5 or 2 times the area, with longer columns, changed 54 bindings by 0.012 eV on average (7% of their mean size, and 0.15 eV at most, though some under 0.04 eV rose by half or more), and one by 0.22 eV, or 46% (GaN's N vacancy with a charge of +3, which took another form in the wider cell). But the barrier through the defect, less the clean wall's, fell in 46 of the 47 that have one, on average by about 100% of its mean size, and in nine enough to change its sign. For three defects in PbTiO₃, at 2.25 times the area, those two changes were 27% and 87%. For six at HfO₂'s Pbca wall, at twice the area, they were 7% and 104%, and for a charged vacancy the second changed sign. At another of HfO₂'s (010) walls three bindings fell by 8 to 38%, most for a charged vacancy that had held the wall partway through a step. So barriers, and such bindings, hold only for the cell that is named. Other walls of fluorites, and the niobates, hadn't been compared so. In 16 cases VASP's bindings on the same structures differed by 4% on average. Three times as many shaken copies changed none of 15 defects in AlN, HfO₂ and PbTiO₃ by over 1 meV, but shakes can miss a lower form altogether. Only fluorites can have had such starts, and the method says if they did. ", "series": ["The 180° wall on (10-10), the zigzag inversion boundary IDB*, in AlN, on its own relaxed lattice, with a defect at (0.667, 0.333, 0) of the non-polar parent's cell, in a supercell of 216 sites, changing the defect"], "lab_check": "No measured barrier or binding energy was found, nor any directly measured wall energy, so those are unchecked. The main method met five of six marks on walls' structure and gap, which were set beforehand. At GaN's (10-10) wall one domain's Ga layers lie 7.5 pm along c from the other's N layers, against a measured 8 ± 1 (7% less), and the wall expands by 4.7 pm, against 0 ± 4, which is the miss (1.7% of the planes' spacing; Labat et al., doi:10.1021/acsnano.5b03857). That plane is lower than (11-20), as is seen. The gap there is unchanged within 0.4%, where luminescence suggests a fall of 0.55% (arXiv:1607.04036). That met its mark only barely, so small changes of a gap shouldn't be trusted. In GaN with 31% Sc, the steps between facing columns are 2% larger for the metals, and 15% smaller for N, than those imaged in a film that its authors modelled at that share (arXiv:2312.08645).", "frame": "The wall lies in the xy plane, with the domain A above it and B below, and a step moves it upwards, so that B grows. From the non-polar parent, A's cations are shifted against its anions towards +x, and B's towards −x, and at a 90° wall both towards +z as well. A row is a line of atoms along x.", "meanings": "The binding energy is how far the lowest of the wall's places lies below the defect deep in the domain that it prefers. It's about zero or negative for a defect that repels the wall. The highest climb is the largest rise from any place to a later one as the wall passes, where steps beyond those calculated are taken to have the clean barrier.", "binding_energy_eV": {"r²SCAN+rVV10": 0.534, "r²SCAN": 0.519, "PBEsol": 0.496, "LDA": 0.52, "HSE06": 0.511}, "energy_deep_in_B_less_that_deep_in_A_eV": {"r²SCAN+rVV10": 0.0, "r²SCAN": 0.0, "PBEsol": 0.0, "LDA": 0.0, "HSE06": 0.0}, "clean_wall's_barrier_eV": {"r²SCAN+rVV10": 3.109, "r²SCAN": 3.11, "PBEsol": 2.868, "LDA": 2.976, "HSE06": 3.071}, "barrier_of_the_step_through_the_defect_upwards_and_downwards_eV": {"r²SCAN+rVV10": [2.509, 3.303], "r²SCAN": [2.528, 3.314], "PBEsol": [2.277, 2.993], "LDA": [2.361, 3.11], "HSE06": [2.497, 3.274]}, "highest_climb_to_pass_the_defect_upwards_and_downwards_eV": {"r²SCAN+rVV10": [3.762, 3.684], "r²SCAN": [3.743, 3.669], "PBEsol": [3.471, 3.408], "LDA": [3.607, 3.539], "HSE06": [3.693, 3.624]}, "agreement": "The methods agree on the sign of the defect's binding energy to the wall, and span 7% of the largest value. The methods agree on the sign of the barrier of the step through the defect, as the mean of its two directions, less the clean wall's, and span 23% of the largest value. The methods agree on the sign of the highest climb to pass the defect, in the harder direction, less the clean wall's barrier, and span 8% of the largest value.", "as_the_wall_passes": {"states": ["defect deep in A", "wall 4.5 Å below the defect", "top of band 1", "wall 1.8 Å below the defect", "top of band 2", "wall 0.9 Å above the defect", "top of band 3", "wall 3.6 Å above the defect", "defect deep in B"], "energies_eV": {"r²SCAN+rVV10": [0.0, 0.031, 3.15, 0.26, 2.769, -0.534, 3.227, -0.092, 0.0], "r²SCAN": [0.0, 0.031, 3.151, 0.267, 2.795, -0.519, 3.225, -0.094, 0.0], "PBEsol": [0.0, 0.029, 2.911, 0.22, 2.497, -0.496, 2.974, -0.076, 0.0], "LDA": [0.0, 0.03, 3.019, 0.229, 2.589, -0.52, 3.086, -0.078, 0.0], "HSE06": [0.0, 0.031, 3.113, 0.265, 2.763, -0.511, 3.182, -0.091, 0.0]}}, "in_r²SCAN+rVV10": {"clean_wall_energy_mJ_per_m2": 257, "single_domain": {"lattice_Å": {"a": 3.104, "c": 4.973}, "change_of_polarisation_as_the_wall_passes_by_Berry_phases_µC_per_cm2": 269.7}, "deep_in_A": {"H in place of N": {"distances_to_the_nearest_counter_ions_Å": [2.0, 2.0, 2.06, 2.6, 2.96], "Bader_charge": -0.88}, "furthest_move_of_a_host_atom": "Al, by 0.52 Å"}, "deep_in_B": {"H in place of N": {"distances_to_the_nearest_counter_ions_Å": [2.0, 2.0, 2.06, 2.61, 2.95], "Bader_charge": -0.88}, "furthest_move_of_a_host_atom": "Al, by 0.52 Å"}, "at_the_lowest_of_the_wall's_places": {"H in place of N": {"distances_to_the_nearest_counter_ions_Å": [1.97, 1.97, 2.01, 2.86, 2.91], "Bader_charge": -0.88}, "furthest_move_of_a_host_atom": "Al, by 0.72 Å"}}, "from_the_last_filled_level_to_the_first_empty_one_on_the_k-mesh_deep_in_A_deep_in_B_and_at_the_lowest_place_eV": {"about": "The charged sheet bends the bands across this cell, which can narrow these by 1 eV or more, and in a squat cell its images can widen them. So they're neither the crystal's gap nor a lone defect's level.", "r²SCAN+rVV10": [3.72, 3.72, 3.68], "HSE06": [4.46, 4.46, 4.44], "with_the_walls_and_no_defect": {"r²SCAN+rVV10": 5.5, "HSE06": 6.26}}, "structure_in_r²SCAN+rVV10": {"about": "The atoms within 3.9 Å of the defect at the lowest of the wall's places, in Å from it.", "atoms": ["H 0.000 0.000 0.000", "Al -0.424 1.667 -0.964", "Al -0.424 -1.667 -0.964", "Al 0.407 0.000 1.972", "Al 2.862 0.000 0.062", "N -2.274 1.531 -0.890", "N -2.274 -1.532 -0.890", "N 2.254 0.000 1.802", "Al -2.908 0.000 -0.031", "N 0.238 1.536 -2.667", "N 0.238 -1.537 -2.667", "N 0.225 3.085 -0.016", "N 0.225 -3.085 -0.015", "N -0.255 1.539 2.699", "N -0.255 -1.539 2.699", "N 2.750 1.565 -0.895", "N 2.750 -1.565 -0.894", "N -2.753 0.000 1.817", "Al -0.353 -0.001 -3.610", "Al 0.330 3.111 1.873", "Al 0.330 -3.111 1.873", "Al 2.143 1.543 -2.694", "Al 2.143 -1.544 -2.694", "Al 2.157 3.102 -0.019", "Al 2.157 -3.103 -0.019", "Al -2.155 -1.551 2.715", "Al -2.155 1.551 2.715"]}, "run_times": ["r²SCAN+rVV10 relaxation of the unit cell in our DFT code, with starts or steps proposed by the learned potential PET-MAD, and its Berry phases (4 atoms): 26 s on 8 vCPUs (AMD EPYC).", "r²SCAN+rVV10 relaxations and elastic bands of a clean wall in our DFT code, with starts or steps proposed by the learned potential PET-MAD (36 atoms): 259 s on 8 vCPUs (AMD EPYC).", "r²SCAN+rVV10 single points in our DFT code, with a search for lower electronic states, 2 runs (36 to 216 atoms): 39 to 346 s each on 8 vCPUs (AMD EPYC).", "r²SCAN+rVV10 relaxations and elastic bands of the clean wall in the defect's cell, in our DFT code, with starts or steps proposed by the learned potential PET-MAD (216 atoms): 1,138 s on 16 vCPUs (AMD EPYC).", "r²SCAN+rVV10 relaxations of the defect with the wall at one place, in our DFT code, with starts or steps proposed by the learned potential PET-MAD, 6 runs (216 atoms): 175 to 459 s each on 16 vCPUs (AMD EPYC, Intel Xeon, Intel Xeon 6975P-C, Intel Xeon Platinum 8259CL).", "r²SCAN+rVV10 relaxations in our DFT code, where the defect's forms at the wall's places differed, from each other's (216 atoms): 217 s on 16 vCPUs (Intel Xeon Platinum 8375C).", "r²SCAN+rVV10 elastic bands of one step of the wall, in our DFT code, with starts or steps proposed by the learned potential PET-MAD, 3 runs (216 atoms): 954 to 3,434 s each on 16 vCPUs (AMD EPYC, Intel Xeon).", "r²SCAN relaxation of the unit cell in our DFT code, with starts or steps proposed by the learned potential PET-MAD, and its Berry phases (4 atoms): 22 s on 8 vCPUs (AMD EPYC).", "r²SCAN single points in our DFT code, with a search for lower electronic states (216 atoms): 166 s on 8 vCPUs (AMD EPYC).", "PBEsol relaxation of the unit cell in our DFT code, with starts or steps proposed by the learned potential PET-MAD, and its Berry phases (4 atoms): 20 s on 8 vCPUs (AMD EPYC).", "PBEsol single points in our DFT code, with a search for lower electronic states (216 atoms): 149 s on 8 vCPUs (AMD EPYC).", "LDA relaxation of the unit cell in our DFT code, with starts or steps proposed by the learned potential PET-MAD, and its Berry phases (4 atoms): 17 s on 8 vCPUs (AMD EPYC).", "LDA single points in our DFT code, with a search for lower electronic states (216 atoms): 111 s on 8 vCPUs (AMD EPYC).", "HSE06 relaxation of the unit cell in our DFT code, with starts or steps proposed by the learned potential PET-MAD (4 atoms): 19 s on 8 vCPUs (AMD EPYC).", "HSE06 single points in our DFT code, with a search for lower electronic states (216 atoms): 57 s on one H200.", "r²SCAN+rVV10 single points in our DFT code, with a search for lower electronic states (216 atoms): 220 s on 16 vCPUs (AMD EPYC 9R45).", "r²SCAN single points in our DFT code, with a search for lower electronic states (216 atoms): 491 s on 16 vCPUs (Intel Xeon).", "PBEsol single points in our DFT code, with a search for lower electronic states (216 atoms): 354 s on 16 vCPUs (Intel Xeon).", "LDA single points in our DFT code, with a search for lower electronic states (216 atoms): 274 s on 16 vCPUs (Intel Xeon).", "HSE06 single points in our DFT code, with a search for lower electronic states (216 atoms): 5,924 s on 16 vCPUs (Intel Xeon)."]}